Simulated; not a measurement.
{"title": "The binding of Cu–H pairs in Mo", "host": {"structure": "body-centred cubic", "space_group": "Im-3m (229)", "sites_in_the_supercell": 108, "its_shortest_side_Å": 13.4}, "method": "Plane-wave PAW DFT in VASP 6.6.1, at 0 K and with no zero-point energy, in one periodic supercell of the ideal crystal. The learned potential PET-MAD proposed starts, and r²SCAN relaxed them. PBEsol and RPBE are single points on those structures, scaled to each one's own volume, and might themselves prefer others. All three share r²SCAN's corrections for a denser k-mesh and for elastic images. Relaxations were at a fixed lattice, at 420 eV on a 2×2×2 Γ-centred mesh. The pairs' began shaken, and any symmetry that they nearly ended with was then made exact. The guests' values are from final single points at 500 eV, on a 3×3×3 Γ-centred mesh, with Gaussian smearing of 0.2 eV extrapolated to none. The denser mesh is 5×5×5 Γ-centred, with r²SCAN's density held, so VASP warns of its stress and forces, which aren't used. The potential relaxed 38 placings of the pair, and r²SCAN 3 of those: the nearest few, and the potential's lowest. So a lower form, or a bound one further apart, can have been missed. Sites are compared without the correction for images, with a replaced atom going to the bulk. No run with a guest had spin.", "definitions": "A binding energy is the total energy of the two lone guests' cells, less that of the pair's cell and the perfect one, so it's positive where they attract. It's corrected for each cell's elastic energy with its periodic images, by point dipoles in an anisotropic continuum, from r²SCAN's stresses and stiffness in all three methods. Each guest is on the site that r²SCAN found lowest for it alone, of those listed as tried, and may shift in a pair. Only the lowest place of each sort is given, and another, such as a second kind of void, can lie within 0.03 eV. The host lacks only the atoms that the guests replace. No further vacancy, antisite or third guest takes part, and nothing precipitates, though any of those may lie far lower. Spins are collinear, with no spin–orbit coupling. A relaxation volume is that by which the free crystal would swell, and a moment is that in the atom's own sphere. A guest's neighbours are the host's atoms up to 0.35 Å beyond its nearest. A lone guest's offset of under 0.1 Å from its site may only be left from a shaken start.", "lab_check": "Pairs of a substitutional and an interstitial guest missed our mark against measurements. For O with Ti, V and Ta in Nb, r²SCAN binds too weakly by 0.19, 0.14 and 0.24 eV (27, 25 and 80%), so its mean error is 37% of their mean binding, where the mark was 30%. The signs and the order are right. Those measurements (Lauf and Altstetter, Acta Metall. 27, 1979) rest on a model of trapping in alloys of a few per cent. No other host, and no interstitial but O, was checked.", "known_errors": "The cell's size is probably the largest error. Going from 108 to 256 atoms moved r²SCAN's binding energy of the closest pair by 0.004 eV (2%) for Al–Al in Cu and 0.005 (10%) for Cu–Cu in Al, but by 0.08 (48%) for Ti–O in Al, whose greatest fell by 0.06 (60%). So one of under about 0.1 eV may be the cell's, even where the methods agree. Relaxing at the coarser settings can leave 0.02 eV, which is 20% of a weak binding of 0.1 eV. In five cases, denser meshes moved r²SCAN's by up to 0.024 eV (at most 14% of a case's largest), and the other two methods', with the shared correction, by up to 0.04 (at most 42%). In two, a higher cutoff with harder datasets moved them by up to 0.008 eV (5%). Those tests moved a lone guest's relaxation volume by up to 1.3 Å³ (20%). A harder search with the same potential, from another seed, found no lower pair in 6 of 6 cases. All these tests were in Al or Cu, but for one of the self-consistent mesh in Mo. Halving the smearing moves a binding energy by 0.005 eV on average (5% of a weak one), and by up to 0.025. No second code has repeated these values.", "host's_volume_per_atom_Å³": {"r²SCAN": 15.7, "PBEsol": 15.36, "RPBE": 16.04}, "lone_guests_in_r²SCAN": {"Cu": {"site": "in place of Mo", "neighbours_Å": "8 Mo at 2.75", "off_its_site_Å": 0.0, "Bader_charge": -0.39, "relaxation_volume_Å³": -3.0, "principal_elastic_dipoles_eV": [-5.0, -5.0, -5.0]}, "H": {"site": "between the sites", "other_sites_tried_eV_above_it": {"off-centre in a vacancy of Mo": 2.04}, "neighbours_Å": "4 Mo at 1.84", "Bader_charge": -0.53, "relaxation_volume_Å³": 3.1, "principal_elastic_dipoles_eV": [4.8, 5.4, 5.4]}}, "pairs": [{"distance_Å": 1.68, "binding_energy_eV": {"r²SCAN": 0.405, "PBEsol": 0.415, "RPBE": 0.347}, "of_which_the_corrections_eV": {"for_images": -0.005, "to_the_densest_mesh": 0.012}, "r²SCAN": {"shared_neighbours": 2, "change_in_relaxation_volume_Å³": -0.5, "host's_largest_move_Å": 0.06, "Cu": {"neighbours_Å": "2 Mo at 2.62, 2 Mo at 2.67, 1 Mo at 2.87, 2 Mo at 2.88, 2 Mo at 2.92", "off_its_site_Å": 0.25, "Bader_charge": -0.32}, "H": {"neighbours_Å": "1 Mo at 1.89, 2 Mo at 1.98", "Bader_charge": -0.44}}}, {"distance_Å": 2.79, "binding_energy_eV": {"r²SCAN": 0.147, "PBEsol": 0.141, "RPBE": 0.144}, "of_which_the_corrections_eV": {"for_images": -0.005, "to_the_densest_mesh": 0.008}, "r²SCAN": {"shared_neighbours": 2, "change_in_relaxation_volume_Å³": 0.1, "host's_largest_move_Å": 0.1, "Cu": {"neighbours_Å": "2 Mo at 2.74, 2 Mo at 2.75, 2 Mo at 2.76, 2 Mo at 2.79, 1 Mo at 3.08", "off_its_site_Å": 0.02, "Bader_charge": -0.37}, "H": {"neighbours_Å": "2 Mo at 1.82, 1 Mo at 1.84, 1 Mo at 1.87", "Bader_charge": -0.53}}}, {"distance_Å": 3.6, "binding_energy_eV": {"r²SCAN": 0.057, "PBEsol": 0.054, "RPBE": 0.053}, "of_which_the_corrections_eV": {"for_images": -0.005, "to_the_densest_mesh": 0.008}, "r²SCAN": {"shared_neighbours": 1, "change_in_relaxation_volume_Å³": 0.1, "host's_largest_move_Å": 0.09, "Cu": {"neighbours_Å": "2 Mo at 2.74, 4 Mo at 2.75, 1 Mo at 2.76, 1 Mo at 2.77", "off_its_site_Å": 0.02, "Bader_charge": -0.38}, "H": {"neighbours_Å": "1 Mo at 1.83, 2 Mo at 1.84, 1 Mo at 1.85", "Bader_charge": -0.52}}}], "greatest_binding_energy_of_these_eV": {"r²SCAN": 0.405, "PBEsol": 0.415, "RPBE": 0.347}, "the_methods'_agreement": {"the_closest_form": "attracts in r²SCAN, PBEsol and RPBE", "each_method's_lowest_form": "attracts in r²SCAN, PBEsol and RPBE", "methods_that_prefer_another_form_than_r²SCAN's_by_over_0.02_eV": "none"}, "pairing_constant": {"about": "The number of pairs over the product of the lone guests' numbers, all three counted per host atom, in a dilute solution at equilibrium. It's summed over the listed forms that bind, each by its number of orientations, and has no vibrational or magnetic entropy, so it's good only to an order of magnitude at best. It's less sure where a lone guest rattles on its site, as F does in Cu, whose 24 orientations could as well count as one. The guests may not move fast enough to reach it.", "log10_at_100_°C": {"r²SCAN": 6.1, "PBEsol": 6.2, "RPBE": 5.3}, "log10_at_400_°C": {"r²SCAN": 3.6, "PBEsol": 3.7, "RPBE": 3.2}}, "atoms_near_r²SCAN's_lowest_pair_Å": "Cu 0.00 0.00 0.00; H 0.00 -1.62 0.46; Mo 0.00 -3.46 0.03; Mo -1.59 -1.84 1.63; Mo 1.59 -1.84 1.63; Mo 1.59 -1.84 -1.54; Mo -1.59 -1.84 -1.54; Mo -1.61 1.36 -1.56; Mo 1.61 1.36 -1.56; Mo 1.60 1.35 1.65; Mo -1.60 1.35 1.65; Mo 0.00 2.87 0.05; Mo 0.00 -0.23 3.17; Mo 0.00 -0.24 -3.06; Mo 3.11 -0.24 0.04; Mo -3.11 -0.24 0.04; Mo 0.00 -3.41 3.21", "run_times": ["a reference's energy against its size, by r²SCAN in VASP (1 atoms): 62 s on 32 vCPUs (AMD EPYC).", "a reference's energy against its size, by PBEsol in VASP (1 atoms): 46 s on 32 vCPUs (AMD EPYC).", "a reference's energy against its size, by RPBE in VASP (1 atoms): 48 s on 32 vCPUs (AMD EPYC).", "a relaxation by r²SCAN at the quick settings, in VASP, 9 runs (108 to 109 atoms): 2,053 to 39,574 s each on 32 vCPUs (AMD EPYC, Intel Xeon).", "the strained host, for its stiffness, by r²SCAN in VASP, 6 runs (1 atoms): 311 to 1,766 s each on 32 vCPUs (AMD EPYC).", "tests of the perfect cell for a distortion and a moment, by r²SCAN in VASP (108 atoms): 12,443 s on 32 vCPUs (AMD EPYC).", "a single point by r²SCAN at the final settings, and on a denser mesh with its density held, in VASP, 7 runs (108 to 109 atoms): 4,574 to 20,148 s each on 32 vCPUs (AMD EPYC, Intel Xeon).", "a search with the learned potential PET-MAD, 6 runs: 21 to 218 s each on 8 vCPUs (AMD EPYC, Intel Xeon).", "a single point by PBEsol at the final settings, in VASP, 6 runs (108 to 109 atoms): 833 to 4,987 s each on 32 vCPUs (AMD EPYC, Intel Xeon).", "a single point by RPBE at the final settings, in VASP, 6 runs (108 to 109 atoms): 1,136 to 8,376 s each on 32 vCPUs (AMD EPYC, Intel Xeon)."]}